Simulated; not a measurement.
{"formula": "AlAs", "crystal": "AlAs", "space_group": "F-43m", "property": "how much a point defect lowers the lattice thermal conductivity", "of": {"defect": "Mg between the atoms", "charge": 2, "unpaired_electrons": 0, "masses_amu": {"Mg": 24.3}, "1e20_per_cm3_as_percent_of_the_atoms": 0.23}, "series": ["Defects between the atoms in AlAs, at a charge of +2, as scatterers of heat", "Mg between the atoms in AlAs, at each charge, as a scatterer of heat", "Mg between the atoms in different crystals, at a charge of +2, as a scatterer of heat"], "method": {"programs": "VASP 6.6.1 for the forces, phono3py 4.13 for three-phonon scattering and the Boltzmann equation, FourPhonon 1.3 for four-phonon scattering, and our own scripts for the sum over the three lowest branches, isotope scattering (by Tamura's formula), relaxations, force constants and T-matrix", "steps": ["The defect's spin and starting structure were taken from a separate search of ours in VASP, among several structures. By that search's energies in r²SCAN, set against HSE06's band edges, this is its stable charge for Fermi levels from 0 to 1.75 eV above the valence-band top, in a gap of 2.09 eV.", "It was relaxed in r²SCAN in supercells of 64 and 216 sites, and from r²SCAN's structure in HSE06 and in PBEsol in 64, each at that method's own lattice constants, in a uniform background charge. Since one k-point can distort a defect in the small supercell, r²SCAN relaxed it there with 4 symmetric ones, and the force that one alone then leaves was taken out of the other two methods' relaxations. Its distances and stretching constants are given for the large supercell in r²SCAN, and for the small one in the other two.", "In each of those, force constants were calculated for the guest and its first neighbours, and for any far-moved or spin-bearing atoms and their neighbours, by moves of ±0.02 Å, with symmetry used for equivalent atoms. HSE06 and PBEsol take the change from the small supercell to the large one from r²SCAN. Further out, to about 11 Å, the change in the force constants comes from the defect's strain and the pure crystal's third-order constants.", "Each phonon's rate of scattering is the T-matrix's, which holds to all orders for one defect in an endless crystal (after Mingo and others, 2010). It's averaged over the defect's orientations, multiplied by the concentration, and added to the phonon's other rates. A rate that is given for a frequency is a weighted mean over the phonons within about 12% of it, each scaled to it as the fourth power (or within about 20% and as the square, for the pure crystal's). So near a sharp resonance it can be far from the rate at that very frequency. Mass and bonds interfere, so their separate parts don't add up to the whole. A resonance here is a frequency at which one scattering channel's phase shift rises through an odd multiple of π/2, where that channel scatters as strongly as it can. It may be sharp or very broad, and is counted only if the shift goes on by at least 0.1π before it falls back. The shifts are found with the crystal's spectrum smoothed over about 0.2% of its highest frequency, so a resonance that needs a sharper feature of that spectrum, such as a flat band's edge, isn't counted. In 200 tests on coarser grids of frequencies and wavevectors, 96% gave the same result within 3%. In the others the lowest resonance moved by up to 60%, or was found on only one grid.", "The pure crystal was relaxed in each method, at 0 K and with no thermal expansion. HSE06's was relaxed in r²SCAN with the hybrid's change in the forces and stress added, as found in a supercell of 64 atoms.", "Its harmonic force constants come from moving each atom by ±0.02 Å, in r²SCAN in a supercell of 216 atoms. HSE06's and PBEsol's are those, plus the method's own difference from r²SCAN in 64 atoms. Each supercell has one k-point, away from Γ, and a cutoff of 420 eV. The dipoles' long-range part has VASP's Born charges in PBEsol, and the electronic permittivity in r²SCAN from our DFT code. It's multiplied by 0.99 in HSE06 and 0.89 in PBEsol, as fitted to their distant force constants.", "Its third- and fourth-order constants were fitted to the forces in small, randomly shaken supercells, in r²SCAN and in PBEsol. HSE06 has no fit of its own. It takes r²SCAN's, with the third order multiplied by 1.01, the ratio of the two methods' cubic forces in one shaken supercell.", "The conductivity is the lattice's alone, with three-phonon, four-phonon and natural isotope scattering, and is a mean over directions unless one is named. Relaxation times were summed over a mesh of 29,791 wavevectors, except in the three lowest branches, which our own script summed over 6,000 distinct ones that crowd towards Γ. There the three- and four-phonon rates are interpolated, with the three-phonon ones near Γ calculated on meshes two and four times as fine. For longer waves than were calculated, both are taken to fall as the square of the frequency. What the full solution of the Boltzmann equation adds to the relaxation times' result was taken from a mesh of 9,261 wavevectors, and the tunnelling between branches was added."], "known_error": "This method missed our pass mark against measurements at 300 K. For 11 impurities that give few free carriers, r²SCAN's added thermal resistivity is typically off by a factor of 1.6, either way, where the mark was 1.5. The worst three are off by 2.5 to 3, and the conductivity itself typically by 22%. Of 21 pairs of their samples that differ clearly, 15 are in the right order. A twelfth impurity gave no result. No interstitial is in that check. It's much worse for dopants that give free carriers. For five in Si, 3C-SiC and GaN, the measured added resistivity is typically four times r²SCAN's, and can be far more, probably because the carriers' own scattering is left out. So these values aren't those of a crystal with that many free carriers. The change in the force constants is cut off beyond the nearest atoms, in every method alike. Against r²SCAN's own forces for a frozen sound wave, on ten dopants, that put the bonds' part of the scattering off by about 10% in the middle of the acoustic band, and by a typical factor of 1.5 (2.7 at worst) at the lowest frequencies tested, either way. Against published calculations of 12 defects, r²SCAN's added resistivity is within 40% for nine. For three shallow dopants it's about two to four times smaller than theirs, which we haven't explained."}, "results": {"r²SCAN": {"mean_conductivity_at_300_K_without_free_carriers_W_per_m_K": {"pure": 99.9, "1e17 per cm³": 99.8, "1e18 per cm³": 98.2, "1e19 per cm³": 86.6, "1e20 per cm³": 52.1, "1e21 per cm³": 22.8}, "defects_per_cm3_that_lower_it_by": {"a tenth": 6.9e+18, "half": 1.1e+20}, "with_1e20_defects_per_cm3": {"fall_at_300_K_percent": 48, "added_thermal_resistivity_at_300_K_m_K_per_kW": 9.2, "conductivity_at_300_K_with_part_of_the_scattering_W_per_m_K": {"the change of the bonds alone, as if the guest had no mass": 53.6}, "other_conductivities_W_per_m_K": {"at 200 K": {"pure": 173, "with_defects": 75.6}, "at 400 K": {"pure": 68.4, "with_defects": 40.4}, "at 600 K": {"pure": 39.9, "with_defects": 27.8}, "with boundaries that limit free paths to 20 nm, at 300 K": {"pure": 9.52, "with_defects": 6.79}, "with boundaries that limit free paths to 100 nm, at 300 K": {"pure": 27.6, "with_defects": 15.5}, "with boundaries that limit free paths to 1000 nm, at 300 K": {"pure": 68.7, "with_defects": 33.6}}, "below_which_half_of_the_heat_is_carried_by_relaxation_times_at_300_K": {"frequency_THz": {"pure": 2.5}, "free_path_nm": {"pure": 350}}, "mean_scattering_rates_of_phonons_at_300_K_per_ns": {"0.5 THz": {"by_the_defects": 0.0069, "by_their_bonds_alone": 0.0052, "in_the_pure_crystal": 1.0}, "1 THz": {"by_the_defects": 0.14, "by_their_bonds_alone": 0.11, "in_the_pure_crystal": 3.3}, "1.5 THz": {"by_the_defects": 0.99, "by_their_bonds_alone": 0.79, "in_the_pure_crystal": 4.8}, "2 THz": {"by_the_defects": 4.6, "by_their_bonds_alone": 4.0, "in_the_pure_crystal": 7.1}, "3 THz": {"by_the_defects": 52, "by_their_bonds_alone": 52, "in_the_pure_crystal": 18}, "4 THz": {"by_the_defects": 90, "by_their_bonds_alone": 97, "in_the_pure_crystal": 54}}}, "lowest_resonance": "none up to 4.5 THz, below which over 90% of the pure crystal's heat is carried", "the_guest's_neighbours": [{"to": "4 As", "distance_Å": 2.52, "stretching_constant_eV_per_Å2": 4.7}, {"to": "6 Al", "distance_Å": 2.97, "stretching_constant_eV_per_Å2": 1.9}], "principal_stiffnesses_against_moving_that_atom_alone_eV_per_Å2": {"Mg": [8.1, 8.1, 8.1]}}, "HSE06": {"mean_conductivity_at_300_K_without_free_carriers_W_per_m_K": {"pure": 99.6, "1e17 per cm³": 99.4, "1e18 per cm³": 97.9, "1e19 per cm³": 86.5, "1e20 per cm³": 52.4, "1e21 per cm³": 22.9}, "defects_per_cm3_that_lower_it_by": {"a tenth": 7.1e+18, "half": 1.2e+20}, "with_1e20_defects_per_cm3": {"fall_at_300_K_percent": 47, "added_thermal_resistivity_at_300_K_m_K_per_kW": 9.1, "conductivity_at_300_K_with_part_of_the_scattering_W_per_m_K": {"the change of the bonds alone, as if the guest had no mass": 53.9}, "other_conductivities_W_per_m_K": {"at 200 K": {"pure": 173, "with_defects": 76.3}, "at 400 K": {"pure": 68.3, "with_defects": 40.6}, "at 600 K": {"pure": 40.2, "with_defects": 28.0}, "with boundaries that limit free paths to 20 nm, at 300 K": {"pure": 9.58, "with_defects": 6.77}, "with boundaries that limit free paths to 100 nm, at 300 K": {"pure": 27.6, "with_defects": 15.3}, "with boundaries that limit free paths to 1000 nm, at 300 K": {"pure": 68.2, "with_defects": 33.4}}, "below_which_half_of_the_heat_is_carried_by_relaxation_times_at_300_K": {"frequency_THz": {"pure": 2.5}, "free_path_nm": {"pure": 360}}, "mean_scattering_rates_of_phonons_at_300_K_per_ns": {"0.5 THz": {"by_the_defects": 0.0064, "by_their_bonds_alone": 0.0047, "in_the_pure_crystal": 1.1}, "1 THz": {"by_the_defects": 0.14, "by_their_bonds_alone": 0.1, "in_the_pure_crystal": 3.3}, "1.5 THz": {"by_the_defects": 0.96, "by_their_bonds_alone": 0.75, "in_the_pure_crystal": 4.5}, "2 THz": {"by_the_defects": 4.7, "by_their_bonds_alone": 4.1, "in_the_pure_crystal": 7.2}, "3 THz": {"by_the_defects": 55, "by_their_bonds_alone": 56, "in_the_pure_crystal": 19}, "4 THz": {"by_the_defects": 94, "by_their_bonds_alone": 100, "in_the_pure_crystal": 46}}}, "lowest_resonance": "none up to 4.5 THz, below which over 90% of the pure crystal's heat is carried", "the_guest's_neighbours": [{"to": "4 As", "distance_Å": 2.52, "stretching_constant_eV_per_Å2": 4.6}, {"to": "6 Al", "distance_Å": 2.96, "stretching_constant_eV_per_Å2": 2.0}], "principal_stiffnesses_against_moving_that_atom_alone_eV_per_Å2": {"Mg": [8.0, 8.0, 8.0]}}, "PBEsol": {"mean_conductivity_at_300_K_without_free_carriers_W_per_m_K": {"pure": 70.6, "1e17 per cm³": 70.6, "1e18 per cm³": 69.8, "1e19 per cm³": 63.9, "1e20 per cm³": 42.4, "1e21 per cm³": 19.4}, "defects_per_cm3_that_lower_it_by": {"a tenth": 1.1e+19, "half": 1.9e+20}, "with_1e20_defects_per_cm3": {"fall_at_300_K_percent": 40, "added_thermal_resistivity_at_300_K_m_K_per_kW": 9.4, "conductivity_at_300_K_with_part_of_the_scattering_W_per_m_K": {"the change of the bonds alone, as if the guest had no mass": 43.6}, "other_conductivities_W_per_m_K": {"at 200 K": {"pure": 122, "with_defects": 63.0}, "at 400 K": {"pure": 48.3, "with_defects": 32.2}, "at 600 K": {"pure": 28.2, "with_defects": 21.4}, "with boundaries that limit free paths to 20 nm, at 300 K": {"pure": 8.2, "with_defects": 5.75}, "with boundaries that limit free paths to 100 nm, at 300 K": {"pure": 21.5, "with_defects": 12.3}, "with boundaries that limit free paths to 1000 nm, at 300 K": {"pure": 47.8, "with_defects": 26.3}}, "below_which_half_of_the_heat_is_carried_by_relaxation_times_at_300_K": {"frequency_THz": {"pure": 2.1}, "free_path_nm": {"pure": 310}}, "mean_scattering_rates_of_phonons_at_300_K_per_ns": {"0.5 THz": {"by_the_defects": 0.0096, "by_their_bonds_alone": 0.0075, "in_the_pure_crystal": 1.4}, "1 THz": {"by_the_defects": 0.21, "by_their_bonds_alone": 0.17, "in_the_pure_crystal": 3.4}, "1.5 THz": {"by_the_defects": 1.6, "by_their_bonds_alone": 1.3, "in_the_pure_crystal": 5.1}, "2 THz": {"by_the_defects": 13, "by_their_bonds_alone": 13, "in_the_pure_crystal": 14}, "3 THz": {"by_the_defects": 89, "by_their_bonds_alone": 90, "in_the_pure_crystal": 35}, "4 THz": {"by_the_defects": 130, "by_their_bonds_alone": 130, "in_the_pure_crystal": 43}}}, "lowest_resonance": {"frequency_THz": 4.0}, "the_guest's_neighbours": [{"to": "4 As", "distance_Å": 2.53, "stretching_constant_eV_per_Å2": 4.4}, {"to": "6 Al", "distance_Å": 2.96, "stretching_constant_eV_per_Å2": 1.9}], "principal_stiffnesses_against_moving_that_atom_alone_eV_per_Å2": {"Mg": [7.6, 7.6, 7.6]}}}, "agreement": "At 300 K, 1e20 of these defects per cm³ lower the mean conductivity by 48% in r²SCAN, 47% in HSE06 and 40% in PBEsol. So the methods agree closely on the added resistivity, whose largest value is 1.04 times the smallest. The lowest resonance is at 4.0 THz in PBEsol, but r²SCAN and HSE06 have none in the range that was searched.", "structure": {"host": {"cell_in_Å": {"r²SCAN": {"a": 5.677}, "HSE06": {"a": 5.676}, "PBEsol": {"a": 5.682}}, "sites_in_r²SCAN": [["Al", "4a", 0.0, 0.0, 0.0], ["As", "4c", 0.25, 0.25, 0.25]], "starting_structure": "a measured one from the Crystallography Open Database"}, "the_guest's_place_in_r²SCAN_as_fractions_of_the_cell": [0.0, 0.0, 0.5], "nearby_atoms_in_r²SCAN_in_Å_from_the_guest_with_x_along_a_and_y_in_the_plane_of_a_and_b": [["Mg", 0.0, 0.0, 0.0], ["As", -1.46, 1.45, 1.46], ["As", 1.45, -1.46, 1.46], ["As", -1.46, -1.46, -1.45], ["As", 1.46, 1.46, -1.46], ["Al", 0.0, 0.0, 2.97], ["Al", -2.97, 0.0, 0.0], ["Al", 0.0, 2.97, 0.0], ["Al", 0.0, -2.97, 0.0], ["Al", 2.97, 0.0, 0.0], ["Al", 0.0, 0.0, -2.97]]}, "notes": {"on all the methods": ["These values are for this defect alone, spread at random, with no clusters or precipitates. The higher concentrations may be far more than the crystal can dissolve.", "A charged defect comes with free carriers or with other defects that balance its charge, and their own scattering is left out, as is any heat that carriers conduct. For a shallow dopant, the free carriers can scatter more than the dopant does.", "The charge's pull on the ions is included only within the supercell. In 16 tests in r²SCAN, carrying it on to 11 Å by Coulomb's law typically raised the added resistivity by about 10% (from −4 to +21%), so it's probably a little low here, unless other charges screen that pull. The rates at the lowest frequencies typically rose by half, and at most nearly threefold, while some others fell. In 56 more tests it moved the lowest resonance by over 10% in about a tenth, and at most by a factor of two.", "Spin–orbit coupling is left out.", "In r²SCAN, the added resistivity at 1e20 per cm³ changes by 0.76% without the finest mesh of wavevectors, by relaxation times.", "The pure crystal's own force constants and scattering rates were calculated once beforehand, in 100 core-hours, which the runs below leave out.", "VASP prints its BRMIX warning once in a charged cell's first, rough run, since that starts from neutral atoms' density. That one is harmless."]}, "run_times": ["r²SCAN relaxation in VASP, 2 runs (65 to 217 atoms): 276 to 757 s each on 32 vCPUs (AMD EPYC).", "r²SCAN relaxation in VASP (65 atoms): 42 s on 16 vCPUs (Intel Xeon).", "r²SCAN force constants in VASP (65 atoms): 693 s on 16 vCPUs (Intel Xeon).", "the change in the force constants, and the supercell's stability, 4 runs: 1 to 2 s each on 4 vCPUs (AMD EPYC, Intel Xeon).", "r²SCAN force constants in VASP, 3 runs (217 atoms): 1,208 to 1,650 s each on 32 vCPUs (AMD EPYC).", "the T-matrix, and the Boltzmann equation in phono3py, 3 runs: 373 to 538 s each on 16 vCPUs (AMD EPYC).", "the scattering's phase shifts, for any resonances, 3 runs: 75 to 88 s each on 16 vCPUs (AMD EPYC).", "HSE06 relaxation in VASP (65 atoms): 244 s on 16 vCPUs (AMD EPYC).", "HSE06 force constants in VASP (65 atoms): 1,316 s on 16 vCPUs (AMD EPYC).", "PBEsol relaxation in VASP (65 atoms): 77 s on 16 vCPUs (AMD EPYC).", "PBEsol force constants in VASP (65 atoms): 300 s on 16 vCPUs (AMD EPYC)."]}